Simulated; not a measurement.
{"formula": "Ni2In", "space_group": "P6_3/mmc", "property": "phonon spectrum", "method": {"name": "harmonic phonons by finite displacements in r²SCAN", "program": "Our DFT code for the forces and phonopy 4.13 for the interpolation, with our own scripts for the force constants and sums", "known_error": "In our tests of r²SCAN, 11 of 136 crystals with a measured structure had an imaginary mode, and in 7 crystals whose lowest mode was at 20i to 73i cm⁻¹, VASP's lay within 9 cm⁻¹ of it."}, "notes": ["The force constants are from frozen waves at 12 distinct wavevectors, on a superlattice that is at least 17 Å across.", "The electrons are smeared by 0.15 eV, which weakens any anomaly that comes from the Fermi surface.", "The zone's boundary is listed only where a wave doubles the cell.", "In a metal an imaginary mode can depend on the functional: in our test on a compound without moments, one of about 70i cm⁻¹ in r²SCAN was a real 75 in PBEsol.", "The k-points can move a metal's low modes far: in our tests a denser mesh raised one by half in one metal, and made a large imaginary one real in another.", "The dispersion's lines are in the reciprocal axes of the conventional cell, and run from Γ up to the wave that doubles the primitive cell. A point with * is interpolated, which is least sure for the lowest branches, and can make a real mode imaginary.", "A negative frequency is an imaginary one.", "The remaining notes are on the crystal's structure and ground state.", "A real form can lie above another if it is made at high pressure or temperature. DFT can also misrank two forms, as r²SCAN puts rutile above anatase, and hcp Co above bcc."], "caution": "Some of these results are doubtful; see the notes after them.", "values": {"has_imaginary_modes": true, "most_imaginary_frequency_cm-1": -72, "most_imaginary_at": "Γ", "highest_frequency_cm-1": 269, "optical_frequencies_at_gamma_cm-1": [-72, 62, 62, 125, 145, 145, 149, 149, 195, 202, 230, 250, 250, 252, 252], "frequencies_at_zone_boundary_cm-1": {"M": [-49, -17, 52, 63, 109, 128, 136, 141, 146, 148, 160, 195, 209, 223, 225, 232, 252, 266], "A": [46, 46, 46, 46, 130, 130, 143, 143, 143, 143, 156, 156, 180, 180, 251, 251, 251, 251], "L": [46, 46, 128, 128, 132, 132, 139, 139, 154, 154, 169, 169, 179, 179, 227, 227, 260, 260]}, "dispersion_cm-1": {"(ζ, 0, 0)": {"ζ = 0": [-72, 0, 0, 0, 62, 62, 125, 145, 145, 149, 149, 195, 202, 230, 250, 250, 252, 252], "ζ = 1/8*": [-70, 13, 16, 54, 60, 76, 123, 145, 145, 146, 148, 194, 202, 229, 246, 250, 251, 254], "ζ = 1/4": [-63, 25, 29, 58, 95, 109, 118, 140, 144, 146, 147, 195, 203, 227, 237, 246, 251, 260], "ζ = 3/8*": [-53, 11, 44, 61, 112, 120, 137, 139, 142, 147, 150, 196, 207, 225, 228, 238, 252, 264], "ζ = 1/2": [-49, -17, 52, 63, 109, 128, 136, 141, 146, 148, 160, 195, 209, 223, 225, 232, 252, 266]}, "(ζ, ζ, 0)": {"ζ = 0": [-72, 0, 0, 0, 62, 62, 125, 145, 145, 149, 149, 195, 202, 230, 250, 250, 252, 252], "ζ = 1/6*": [-58, 32, 42, 42, 101, 116, 124, 144, 145, 145, 145, 194, 205, 226, 232, 243, 253, 262], "ζ = 1/4": [-38, 34, 39, 44, 109, 116, 137, 145, 146, 161, 167, 194, 211, 215, 222, 227, 258, 267], "ζ = 1/3*": [24, 24, 36, 37, 107, 127, 127, 146, 146, 183, 183, 192, 208, 208, 217, 217, 261, 269], "ζ = 1/2": [-49, -17, 52, 63, 109, 128, 136, 141, 146, 148, 160, 195, 209, 223, 225, 232, 252, 266]}, "(0, 0, ζ)": {"ζ = 0": [-72, 0, 0, 0, 62, 62, 125, 145, 145, 149, 149, 195, 202, 230, 250, 250, 252, 252], "ζ = 1/8*": [-58, 12, 12, 45, 61, 61, 133, 145, 145, 148, 148, 193, 197, 226, 250, 250, 252, 252], "ζ = 1/4": [24, 24, 41, 58, 58, 86, 144, 144, 146, 146, 149, 184, 187, 214, 250, 250, 252, 252], "ζ = 3/8*": [36, 36, 53, 53, 94, 123, 143, 143, 144, 144, 157, 170, 175, 197, 251, 251, 251, 251], "ζ = 1/2": [46, 46, 46, 46, 130, 130, 143, 143, 143, 143, 156, 156, 180, 180, 251, 251, 251, 251]}}, "density_of_states": {"bin_width_cm-1": 20, "percent_of_modes": [1, 5, 8, 3, 3, 6, 11, 20, 7, 8, 6, 8, 10, 4], "percent_imaginary": 1.8}, "mean_frequency_cm-1": null, "zero_point_energy_meV_per_atom": null, "vibrational_entropy_J_per_K_mol_atoms": null, "isochoric_heat_capacity_J_per_K_mol_atoms": null}, "structure": {"cell": {"a": 4.263, "c": 5.187}, "sites": [["Ni", "2a", 0, 0, 0], ["Ni", "2c", "1/3", "2/3", 0.25], ["In", "2d", "1/3", "2/3", 0.75]], "relaxed_in": "r²SCAN", "starting_structure": "a measured one from the Crystallography Open Database"}, "ground_state": {"method": "r²SCAN", "program": "our DFT code", "energy_above_hull_meV_per_atom": 138, "magnetic_order": "none"}, "notes_on_the_results": {"notes": ["The imaginary modes weren't calculated again with more k-points, although too few can make one where the bands are steep.", "There are imaginary modes at 4 of the 12 wavevectors that were calculated. The lowest calculated mode is 72i cm⁻¹ at Γ. It has 55% of its kinetic energy on In and 45% on Ni, and moves the atoms mostly along c. Ni moves furthest. So the crystal, as calculated, would distort at 0 K, unless zero-point motion prevents it. Heat can make such a structure stable, which harmonic phonons can't show.", "The sums over the modes don't count as values, since they need every mode to be real. With every imaginary mode, which is 1.8% of all, taken as a real one of the same size, the sums over the zone give a mean frequency of 153 cm⁻¹, a zero-point energy of 28.5 meV per atom, and at 298 K an entropy of 36.9 and a heat capacity of 23.6 J/(K·mol of atoms).", "The remaining notes are on the crystal's structure and ground state.", "Another structure of this formula, one from OQMD in space group Cm, lies 65 meV per atom below the crystal."]}, "run_times": {"this_property": ["Our DFT code, r²SCAN single point (6 atoms, 12×12×12 k-mesh): 11 s on 4 vCPUs (Intel Xeon).", "Our DFT code, r²SCAN single point, 44 runs: from 17 s (6 atoms, 12×12×12 k-mesh) to 3.9 min (24 atoms, 432 k-points) on 16 vCPUs, summing to 76 min.", "phonopy, phonon spectrum and thermal properties from given force constants (6 atoms): 2 s on 4 vCPUs (Intel Xeon).", "phonopy, phonon density of states from given force constants (6 atoms): 2 s on 4 vCPUs (Intel Xeon).", "phonopy, phonon dispersion from given force constants (6 atoms): 1 s on 4 vCPUs (Intel Xeon).", "Together these used 20 vCPU-hours."]}}